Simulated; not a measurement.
{"formula": "CuZn2Ta2O8", "space_group": "C2/c", "property": "band gap and magnetic moments under pressure", "method": {"name": "r²SCAN, from cells of slightly less and more volume with the shape and atoms relaxed, at 0 K", "program": "dft", "known_error": "In our tests of r²SCAN on nine mostly stiff crystals without moments, the gap's dE/d ln V was on average 1.0 eV from the measured one and its dE/dP 7 meV per GPa, though a soft crystal's error per GPa can be many times that, and those tests say nothing of a magnet's slopes."}, "notes": ["The slopes leave out spin–orbit coupling, which can change them.", "The remaining notes are on the crystal's structure and ground state.", "r²SCAN can choose the wrong magnetic order, or give one to a crystal that really has none."], "caution": "Some of these results are doubtful; see the notes after them.", "structure": {"cell": {"a": 19.015, "b": 5.929, "c": 5.16, "beta": 91.93}, "sites": [["Cu", "4e", 0, 0.1441, 0.25], ["Zn", "8f", 0.2207, 0.1535, 0.2393], ["Ta", "8f", 0.1148, 0.3404, 0.73], ["O", "8f", 0.0572, 0.132, 0.5624], ["O", "8f", 0.0706, 0.3859, 0.0617], ["O", "8f", 0.1809, 0.3994, 0.4373], ["O", "8f", 0.1922, 0.1441, 0.8644]], "relaxed_in": "r²SCAN", "starting_structure": "a calculated one from the Materials Project"}, "values": {"gap_slope_with_pressure_meV_per_GPa": null, "gap_slope_with_log_volume_eV": null, "least_direct_gap_slope_with_log_volume_eV": null, "log_moment_slope_with_log_volume": -0.05, "hydrostatic_bulk_modulus_GPa": 139}, "ground_state": {"method": "r²SCAN", "program": "dft", "energy_above_hull_meV_per_atom": 43, "band_gap_eV": 0.85, "band_gap_with_spin_orbit_eV": 0.85, "magnetic_order": "ferromagnetic", "kind_of_order_is_decided_in_this_method": false}, "notes_on_the_results": {"notes": ["With 2% less and more volume (steps of 0.02 in ln V), and the shape and atoms relaxed, in the same magnetic order, the pressure changes by +2.99 and −2.58 GPa, which is a bulk modulus of 139 GPa. Each 1% of volume changes a by 0.50%, b by 0.22% and c by 0.29%, and the angles too.", "The r²SCAN gap changes by −43 meV when squeezed and by +33 meV when stretched. Those make no single slope. The squeezed side alone gives a dE/d ln V of 2.15 eV and the stretched side 1.65, and neither counts as a result.", "The least direct gap changes by −43 meV when squeezed and by +33 meV when stretched. Those make no single slope. The squeezed side alone gives a dE/d ln V of 2.15 eV and the stretched side 1.65, and neither counts as a result.", "The integral of the spin density's size, which is 0.08 μB per atom, changes by +0.09% when squeezed and by −0.11% when stretched, so d ln m/d ln V is −0.05. The net moment doesn't change.", "Its elastic constants didn't settle whether the structure is mechanically stable, and these results are for it with its symmetry kept.", "The remaining notes are on the crystal's structure and ground state.", "The magnetic order is undecided, since the lowest states are too close to rank with confidence.", "Without a U, the gap in r²SCAN of a compound with moments on an open d shell can be several times too narrow."]}, "run_times": {"this_property": ["r²SCAN relaxation in a fixed cell, 7 runs (26 atoms, 128 k-points, spin-polarised): from 31 s (5 steps) to 2.5 min (6 steps) on 16 vCPUs, summing to 9.4 min.", "r²SCAN single point with band energies, 3 runs (26 atoms, 128 k-points, bands at 60 k-points, spin-polarised): 37 to 57 s each on 16 vCPUs (Intel Xeon), summing to 2.4 min.", "Together these used 3.1 vCPU-hours."]}}